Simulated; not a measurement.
{"formula": "HgCdS2", "space_group": "R3m", "property": "surface energy and band edges", "of": {"face": "(1 0 -1 4)", "terminations": ["half a plane of HgCd, with 2 S at 1.46 Å beneath it as cut", "half a plane of HgCd, with 2 S at 1.47 Å beneath it as cut"]}, "method": {"name": "r²SCAN+rVV10 on a slab, with HSE06 for the band edges that are marked so", "program": "dft", "known_error": "In our tests on ten faces, ionisation energies were on average 0.4 eV off in HSE06 and 0.8 in r²SCAN, and up to 1.1 and 1.7 too low (MgO), and seven faces' affinities 0.3 and 0.4 eV off on average, and up to 0.9 and 1.2; the surface energy is untested."}, "notes": ["The cut leaves half of one plane on each side, and a face that ends in a whole plane can have very different values.", "The cut breaks 5.8 Cd–S (2.53 to 2.54 Å) and 5.8 Hg–S (2.55 Å) bonds per nm², for the two new faces together.", "The slab's two sides differ, so its energy and stress are their means, and any pair of numbers is in the order of the terminations.", "The slab is bare and stoichiometric. A learned potential (PET-OMat) chose its cut and starting positions, from which r²SCAN+rVV10 relaxed it, with its middle held. A reconstruction may have been missed.", "The values leave out spin–orbit coupling."], "caution": "Some of these results are doubtful; see the notes after them.", "structure": {"cell": {"a": 4.156, "c": 20.303}, "sites": [["Hg", "3a", 0, 0, 0], ["Cd", "3a", 0, 0, 0.4991], ["S", "3a", 0, 0, 0.1258], ["S", "3a", 0, 0, 0.624]], "relaxed_in": "r²SCAN+rVV10", "starting_structure": "a calculated one from the Alexandria database", "slab": {"atoms": 56, "thickness_A": 20.6, "surface_cell": {"a": 8.3, "b": 8.31, "gamma": 90.0}}}, "values": {"mean_surface_energy_J_per_m2": 0.51, "ionisation_energy_eV": [5.67, 5.64], "electron_affinity_eV": [5.18, 5.15], "ionisation_energy_hse06_eV": [5.99, 5.97], "electron_affinity_hse06_eV": [4.88, 4.86], "mean_tensile_surface_stress_averaged_over_directions_N_per_m": 0.0, "outer_atoms_move_out_from_slab_middle_A": [{"Hg": -1.21, "Cd": -1.21}, {"Hg": -1.2, "Cd": -1.23}]}, "ground_state": {"method": "r²SCAN+rVV10", "program": "dft", "energy_above_hull_meV_per_atom": 25, "magnetic_order": "none"}, "notes_on_the_results": {"notes": ["Relaxing moves Cd atoms by up to 1.2 Å, so the values are of a face that has rearranged, and may no longer end as it was cut.", "The remaining notes are on the crystal's structure and ground state.", "In r²SCAN+rVV10, a gap as narrow as this crystal's is often half the real one, or less."]}, "run_times": {"this_property": ["The learned potential PET-OMat, first guess at the structure, which DFT may not use (4 atoms): 10 s on 4 vCPUs (AMD EPYC).", "The learned potential PET-OMat, screening and relaxations of candidate slabs, 3 runs (at most 128 atoms): from 28 s (1 face) to 4.4 min (12 faces) on 16 vCPUs, summing to 6.1 min.", "r²SCAN+rVV10 relaxation in a fixed cell, 8 runs (cell with vacuum): from 23 s (28 atoms, 16 k-points, 5 steps) to 57 s (40 atoms, 9 k-points, 5 steps) on 16 vCPUs, summing to 5.8 min.", "r²SCAN+rVV10 single point, 14 runs (cell with vacuum): from 9 s (28 atoms, 8 k-points) to 95 s (56 atoms, 16 k-points) on 16 vCPUs, summing to 7.6 min.", "r²SCAN+rVV10 single point, 4 runs: from 17 s (4 atoms, 272 k-points) to 79 s (28 atoms, 8 k-points, cell with vacuum) on 4 vCPUs (Intel Xeon), summing to 2.5 min.", "r²SCAN+rVV10 single point with band energies, 4 runs (cell with vacuum): from 46 s (40 atoms, 21 k-points, bands at 21 k-points) to 2.0 min (56 atoms, 16 k-points, bands at 20 k-points) on 16 vCPUs (AMD EPYC), summing to 5.0 min.", "r²SCAN+rVV10 single point with band energies (4 atoms, 196 k-points, bands at 1 k-point): 7 s on 4 vCPUs (Intel Xeon).", "HSE06 single point with band energies (4 atoms, 196 k-points, bands at 1 k-point): 23 s on 16 vCPUs (AMD EPYC).", "HSE06 single point, 4 runs (cell with vacuum): from 70 s (40 atoms, 4 k-points) to 2.6 min (28 atoms, 8 k-points) on 16 vCPUs, summing to 6.8 min.", "Together these used 8.6 vCPU-hours.", "These runs were for 4 cuts of its faces together."]}}